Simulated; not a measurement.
{"formula": "C9H9NO5S", "space_group": "P-1", "property": "spin–orbit splittings at the band edges", "method": {"name": "r²SCAN with spin–orbit coupling", "program": "dft", "known_error": "In our tests on 11 semiconductors with no atom heavier than tellurium, r²SCAN's split-off energies were typically 5% under the measured ones (in Carrier and Wei, arXiv:cond-mat/0403409), while its gaps are usually too narrow, and its spin splittings have had only one test against measurement (Sakano et al., arXiv:1205.3005)."}, "notes": ["The bands, and so the gap, were made self-consistent with spin–orbit coupling, with no atom moved.", "The crystal has an inversion, which with time reversal keeps every level twofold, so no band's spins are split.", "Coordinates of k are in the reciprocal axes of the conventional cell.", "The remaining notes are on the crystal's structure and ground state.", "In a crystal of molecules, the gap in r²SCAN+rVV10 was typically 35 to 45% narrower than by G₀W₀ in our tests."], "values": {"r²SCAN_gap_without_the_coupling_eV": 2.77, "r²SCAN_gap_with_the_coupling_eV": 2.77, "valence_top_at": "zone-boundary point k = (0, 0.5, 0)", "conduction_bottom_at": "zone-boundary point k = (0.5, −0.5, 0)", "valence_spin_splitting_meV": 0, "valence_spin_splitting_coefficient_α_eV_Å": 0, "conduction_spin_splitting_meV": 0, "conduction_spin_splitting_coefficient_α_eV_Å": 0}, "structure": {"cell": {"a": 7.374, "b": 8.368, "c": 8.37, "alpha": 113.36, "beta": 96.08, "gamma": 97.83}, "sites": [["C", "2i", 0.0634, 0.1808, 0.2728], ["C", "2i", 0.1419, 0.145, 0.411], ["C", "2i", 0.201, 0.4851, 0.4249], ["C", "2i", 0.2281, 0.657, 0.43], ["C", "2i", 0.2509, 0.2814, 0.5582], ["C", "2i", 0.2847, 0.4558, 0.569], ["C", "2i", 0.3397, 0.7955, 0.5735], ["C", "2i", 0.3987, 0.6008, 0.7145], ["C", "2i", 0.4256, 0.767, 0.7157], ["H", "2i", 0.0278, 0.9201, 0.8439], ["H", "2i", 0.0311, 0.363, 0.1771], ["H", "2i", 0.1139, 0.0098, 0.3982], ["H", "2i", 0.2227, 0.2541, 0.9434], ["H", "2i", 0.3134, 0.2574, 0.6677], ["H", "2i", 0.3802, 0.1569, 0.88], ["H", "2i", 0.3617, 0.9269, 0.5757], ["H", "2i", 0.4647, 0.5771, 0.8229], ["H", "2i", 0.5154, 0.8777, 0.826], ["O", "2i", 0.1063, 0.7404, 0.0369], ["O", "2i", 0.1314, 0.6829, 0.2952], ["O", "2i", 0.2578, 0.1395, 0.9101], ["O", "2i", 0.2804, 0.5137, 0.0463], ["O", "2i", 0.4095, 0.8266, 0.2254], ["N", "2i", 0.0934, 0.3449, 0.2833], ["S", "2i", 0.2439, 0.6903, 0.1347]], "relaxed_in": "r²SCAN+rVV10", "starting_structure": "a measured one from the Crystallography Open Database"}, "ground_state": {"method": "r²SCAN+rVV10", "program": "dft", "energy_above_hull_meV_per_atom": 201, "magnetic_order": "none"}, "notes_on_the_results": {"notes": ["Without the coupling, neither edge is a threefold level that lies clear of the other bands, so no split-off energy is given.", "The remaining notes are on the crystal's structure and ground state.", "Its volume ends 6% smaller than in the measured structure from which it began. The calculation leaves out thermal and zero-point expansion."]}, "run_times": {"this_property": ["r²SCAN single point, 2 runs (50 atoms): 6 s (3×3×3 k-mesh) and 18 s (96 k-points) on 16 vCPUs (AMD EPYC).", "r²SCAN single point with band energies, 2 runs (50 atoms, 3×3×3 k-mesh): 13 s (bands at 45 k-points) and 15 s (bands at 93 k-points) on 16 vCPUs (AMD EPYC).", "r²SCAN+SOC single point with band energies (50 atoms, 3×3×3 k-mesh, with a search for the band edges over many further k-points): 24 s on 16 vCPUs (AMD EPYC).", "Together these used 20 vCPU-minutes."]}}